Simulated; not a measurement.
{"formula": "Sr3Hf2TiO9", "space_group": "P-3m1", "property": "infrared spectrum", "method": {"name": "r²SCAN, from the harmonic vibrations at Γ and the Born charges", "program": "dft", "known_error": "In our tests of r²SCAN on 200 measured infrared and Raman lines of 41 crystals, half of the frequencies were within 1.6% and nine in ten within 7%, soft ones worst, but no intensity was compared with a measurement."}, "notes": ["By symmetry, the optical modes are 4A1g + 5Eg, seen in Raman spectra alone; 7A2u + 9Eu, seen in infrared spectra alone; and 2A1u + A2g, seen in neither.", "Only a few kinds of bond are examined in naming a mode's motion, so it may also stretch others.", "The lines are at their harmonic, transverse frequencies, and a negative one is imaginary. Stability away from Γ wasn't calculated. Intensities are areas, averaged over directions and for a mole of the formula as it's written. A relative one has the largest as 100, and is null where symmetry forbids the line. Brackets give the direction of the field that is absorbed. Only the main shares of the kinetic energy are given.", "The values leave out spin–orbit coupling.", "The remaining notes are on the crystal's structure and ground state.", "In a wide-gap oxide of Ti, V, Nb, Ta, Mo or W, the gap in r²SCAN is typically 0 to 15% below the measured edge of absorption, by our tests."], "caution": "Some of these results are doubtful; see the notes after them.", "structure": {"cell": {"a": 5.72, "c": 7.015}, "sites": [["Sr", "1a", 0, 0, 0], ["Sr", "2d", "1/3", "2/3", 0.3375], ["Hf", "2d", "1/3", "2/3", 0.8277], ["Ti", "1b", 0, 0, 0.5], ["O", "3e", 0.5, 0, 0], ["O", "6i", 0.162, 0.838, 0.66]], "relaxed_in": "r²SCAN", "starting_structure": "a calculated one from the Alexandria database"}, "values": {"infrared_active_lines": 16, "strongest_line_cm-1": null, "as_calculated_for_the_unstable_structure": {"strongest_line_cm-1": 181, "its_intensity_km_per_mol": 4546, "total_intensity_km_per_mol": 21264, "highest_polar_longitudinal_frequency_cm-1": 866, "lines": [{"frequency_cm-1": -87, "symmetry": "A1u", "relative_intensity": null, "raman_active": false, "kinetic_energy": "O 100%"}, {"frequency_cm-1": -59, "symmetry": "A2g", "relative_intensity": null, "raman_active": false, "kinetic_energy": "O 100%"}, {"frequency_cm-1": -51, "symmetry": "Eu (⊥ c)", "relative_intensity": 22, "raman_active": false, "kinetic_energy": "O 87%"}, {"frequency_cm-1": 24, "symmetry": "Eg", "relative_intensity": null, "raman_active": true, "kinetic_energy": "O 91%"}, {"frequency_cm-1": 54, "symmetry": "A2u (∥ c)", "relative_intensity": 29, "raman_active": false, "kinetic_energy": "Sr 69%, O 26%"}, {"frequency_cm-1": 74, "symmetry": "Eu (⊥ c)", "relative_intensity": 56, "raman_active": false, "kinetic_energy": "Sr 52%, O 44%"}, {"frequency_cm-1": 90, "symmetry": "Eg", "relative_intensity": null, "raman_active": true, "kinetic_energy": "Sr 92%"}, {"frequency_cm-1": 92, "symmetry": "A2u (∥ c)", "relative_intensity": 11, "raman_active": false, "kinetic_energy": "Sr 80%, O 16%"}, {"frequency_cm-1": 94, "symmetry": "Eu (⊥ c)", "relative_intensity": 6, "raman_active": false, "kinetic_energy": "Sr 90%"}, {"frequency_cm-1": 96, "symmetry": "A1g", "relative_intensity": null, "raman_active": true, "kinetic_energy": "Sr 87%"}, {"frequency_cm-1": 181, "symmetry": "Eu (⊥ c)", "relative_intensity": 100, "raman_active": false, "kinetic_energy": "Hf 42%, O 41%"}, {"frequency_cm-1": 183, "symmetry": "A2u (∥ c)", "relative_intensity": 49, "raman_active": false, "kinetic_energy": "Hf 43%, O 41%"}, {"frequency_cm-1": 186, "symmetry": "Eu (⊥ c)", "relative_intensity": 0, "raman_active": false, "kinetic_energy": "O 100%"}, {"frequency_cm-1": 189, "symmetry": "A1u", "relative_intensity": null, "raman_active": false, "kinetic_energy": "O 100%"}, {"frequency_cm-1": 220, "symmetry": "Eg", "relative_intensity": null, "raman_active": true, "kinetic_energy": "Hf 86%"}, {"frequency_cm-1": 224, "symmetry": "A1g", "relative_intensity": null, "raman_active": true, "kinetic_energy": "Hf 83%"}, {"frequency_cm-1": 309, "symmetry": "A2u (∥ c)", "relative_intensity": 9, "raman_active": false, "kinetic_energy": "Ti 59%, O 36%"}, {"frequency_cm-1": 322, "symmetry": "Eu (⊥ c)", "relative_intensity": 19, "raman_active": false, "kinetic_energy": "Ti 61%, O 33%"}, {"frequency_cm-1": 377, "symmetry": "Eu (⊥ c)", "relative_intensity": 8, "raman_active": false, "kinetic_energy": "O 70%, Ti 24%"}, {"frequency_cm-1": 385, "symmetry": "Eg", "relative_intensity": null, "raman_active": true, "kinetic_energy": "O 98%"}, {"frequency_cm-1": 415, "symmetry": "A1g", "relative_intensity": null, "raman_active": true, "kinetic_energy": "O 96%"}, {"frequency_cm-1": 434, "symmetry": "A2u (∥ c)", "relative_intensity": 4, "raman_active": false, "kinetic_energy": "O 67%, Ti 28%"}, {"frequency_cm-1": 554, "symmetry": "Eg", "relative_intensity": null, "raman_active": true, "kinetic_energy": "O 100%", "motion": "stretches Hf–O and Ti–O"}, {"frequency_cm-1": 558, "symmetry": "Eu (⊥ c)", "relative_intensity": 88, "raman_active": false, "kinetic_energy": "O 99%", "motion": "stretches Hf–O and Ti–O"}, {"frequency_cm-1": 567, "symmetry": "A2u (∥ c)", "relative_intensity": 54, "raman_active": false, "kinetic_energy": "O 99%", "motion": "stretches Hf–O"}, {"frequency_cm-1": 639, "symmetry": "Eu (⊥ c)", "relative_intensity": 14, "raman_active": false, "kinetic_energy": "O 99%", "motion": "stretches Hf–O"}, {"frequency_cm-1": 827, "symmetry": "A1g", "relative_intensity": null, "raman_active": true, "kinetic_energy": "O 99%", "motion": "stretches Hf–O and Ti–O"}, {"frequency_cm-1": 865, "symmetry": "A2u (∥ c)", "relative_intensity": 0, "raman_active": false, "kinetic_energy": "O 97%", "motion": "stretches Hf–O"}]}}, "ground_state": {"method": "r²SCAN", "program": "dft", "energy_above_hull_meV_per_atom": 31, "magnetic_order": "none"}, "notes_on_the_results": {"notes": ["The second strongest line, at 558 cm⁻¹, is 88% as strong as the strongest, so a small error could make them change places. No line or strength counts as a value, since the structure is unstable.", "The Born charges, as means over directions and each element's atoms, are 2.54 for Sr, 6.02 for Hf, 6.29 for Ti and −2.88 for O. A line's dipole needn't follow from the mean Born charges, since their principal values run from −4.98 to −1.85 for O.", "An imaginary frequency means that in r²SCAN the crystal would distort along that vibration. Moving the atoms along the vibration at 87i cm⁻¹ would lower the space group to P321."]}, "run_times": {"this_property": ["r²SCAN DFPT Γ-point phonons, permittivity and Born charges with their ground state (15 atoms, 4×4×4 k-mesh, further k-points of its own for the field's response): 49 s on 16 vCPUs (AMD EPYC)."]}}